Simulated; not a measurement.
{"formula": "MgIn2HfO6", "space_group": "R3", "property": "dielectric response", "method": {"name": "r²SCAN perturbation theory, at 0 K", "program": "dft", "known_error": "In our tests against measurements, in r²SCAN, electronic permittivities under 5, in transition metals' compounds, were typically 10% off (4 crystals), and static ones under 20 were 4% off (85, mostly measured at room temperature)."}, "notes": ["The indices and the reflectance, at normal incidence, hold well below the gap and above the vibrations, and the polarisability is by Clausius and Mossotti's relation. A single permittivity is a mean over directions, and the single index and the reflectance follow from the mean electronic permittivity. The principal indices are listed lowest first, and the birefringence is their spread.", "Tensors have x along a and y in the plane of a and b, and a Born tensor is that of the atom at its site's listed position, with a row for each direction of the field. An element's sites are numbered in the structure's order.", "The listed frequencies are harmonic, at Γ and transverse, with each degenerate set given once. Stability away from Γ wasn't calculated.", "The static permittivity is for a cell that keeps its shape, so it leaves out any part from a piezoelectric strain.", "The values leave out spin–orbit coupling.", "The remaining notes are on the crystal's structure and ground state.", "The gap in r²SCAN is typically 20 to 30% too narrow, by our tests."], "structure": {"cell": {"a": 5.39, "c": 14.407}, "sites": [["Mg", "3a", 0, 0, 0], ["In", "3a", 0, 0, 0.2149], ["In", "3a", 0, 0, 0.7115], ["Hf", "3a", 0, 0, 0.5001], ["O", "9b", 0.0167, 0.7124, 0.6015], ["O", "9b", 0.0225, 0.3748, 0.7693]], "relaxed_in": "r²SCAN", "starting_structure": "a calculated one from the Alexandria database"}, "values": {"static_permittivity": 13.6, "electronic_permittivity": 4.06, "ionic_permittivity": 9.55, "refractive_index": 2.02, "principal_refractive_indices": [1.975, 2.035, 2.035], "birefringence": 0.06, "reflectance_below_the_gap": 0.113, "electronic_polarisability_Å3_per_formula_unit": 14.6, "static_permittivity_tensor": [[12.9, 0, 0], [0, 12.9, 0], [0, 0, 15.1]], "electronic_permittivity_tensor": [[4.14, 0, 0], [0, 4.14, 0], [0, 0, 3.9]], "born_charges_e": [{"site": "Mg", "mean": 2.27, "tensor": [[2.26, 0.06, 0], [-0.06, 2.26, 0], [0, 0, 2.28]]}, {"site": "In1", "mean": 3.29, "tensor": [[3.5, -0.27, 0], [0.27, 3.5, 0], [0, 0, 2.86]]}, {"site": "In2", "mean": 3.41, "tensor": [[3.25, 0.02, 0], [-0.02, 3.25, 0], [0, 0, 3.73]]}, {"site": "Hf", "mean": 4.83, "tensor": [[5.02, 0.43, 0], [-0.43, 5.02, 0], [0, 0, 4.45]]}, {"site": "O1", "mean": -2.25, "tensor": [[-1.88, 0.21, -0.35], [0.27, -2.57, 0.11], [-0.37, -0.02, -2.3]]}, {"site": "O2", "mean": -2.35, "tensor": [[-2.92, -0.09, 0.6], [0.01, -1.99, -0.32], [0.74, -0.37, -2.14]]}], "infrared_active_frequencies_cm-1": [125, 160, 194, 195, 258, 266, 288, 308, 323, 383, 395, 436, 459, 488, 509, 575, 583, 669], "permittivity_that_each_adds": [0.0, 0.17, 0.27, 0.1, 0.78, 2.75, 1.2, 0.13, 0.8, 0.03, 1.44, 1.05, 0.52, 0.03, 0.18, 0.0, 0.09, 0.01], "other_optical_frequencies_cm-1": [], "highest_polar_longitudinal_frequency_cm-1": 683}, "ground_state": {"method": "r²SCAN", "program": "dft", "energy_above_hull_meV_per_atom": 59, "magnetic_order": "none"}, "notes_on_the_results": {"notes": ["Of the 9.55 that the ions add to the mean permittivity, 2.75 comes from the vibration at 266 cm⁻¹ (kinetic energy 81% O and 12% Hf), 1.44 from that at 395 cm⁻¹ (88% O) and 1.20 from that at 288 cm⁻¹ (67% O and 22% Mg). The lowest vibration that adds 0.1 or more is at 160 cm⁻¹ (56% In and 37% Hf), and adds 0.17. The polar vibrations' mean frequency, weighted by what each adds and taken over inverse squares, is 296 cm⁻¹.", "The lowest optical vibration's kinetic energy is 67% In and 30% Hf, and the highest one's 100% O."]}, "run_times": {"this_property": ["r²SCAN DFPT Γ-point phonons, permittivity and Born charges with their ground state (10 atoms, 98 k-points, further k-points of its own for the field's response): 28 s on 16 vCPUs (Intel Xeon)."]}}